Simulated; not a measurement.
{"formula": "NiCu3", "space_group": "C2/m", "property": "orbital make-up of the electronic states", "method": {"name": "r²SCAN, with Löwdin's projections of the states", "program": "our DFT code", "known_error": "In our tests on 61 crystals, our DFT code and VASP agreed within 0.05 eV on a centre and 1 point on a share nine times in ten, but another choice of orbitals often changes a share by 10 to 60% of itself, and typically moves a centre by 0.1 eV, or by 0.3 for an early metal's d and 0.7 for a metal's p."}, "notes": ["Our DFT code projects the states on free atoms' orbitals, made orthogonal by Löwdin's method, and our own script averages over energy, so counts and shares are approximate.", "A shell's centre is the mean energy of the middle 80% of its filled states, over all its element's atoms, and its marks are the means around their 10% and 90% points. Its count includes its share of the bonds, so a formally empty shell has one too.", "Energies are from the Fermi level, and states are counted down to −12 eV. A shell may have gaps between its marks, so its centre is a mean and needn't be a level. Weight in a distant band can pull a mark far out, and the centre too.", "Densities of states are of both spins, and are converged to about 5%, except beside narrow peaks and in dips. Those at the Fermi level are averaged over about 0.1 eV, so beside a steep edge they take in its tail.", "The rest of the states lies in shells that aren't named, such as most elements' outer s, or in no orbital, as between the atoms. Most metals' empty p shells aren't projected on, so their neighbours' counts and shares take in part of that weight."], "values": {"filled_shells": {"Ni 3d": {"electrons_per_atom": 9.0, "centre_eV": -1.43, "lower_mark_eV": -3.7, "upper_mark_eV": -0.4}, "Cu 3d": {"electrons_per_atom": 9.8, "centre_eV": -3.03, "lower_mark_eV": -4.6, "upper_mark_eV": -1.5}}, "states_at_the_fermi_level_per_eV_per_atom": 0.49, "mean_states_per_eV_per_atom_in_ranges_from_the_fermi_level": {"−1.5 to 0 eV": 1.43, "−0.3 to 0 eV": 0.6, "0 to 0.3 eV": 0.42, "0 to 1.5 eV": 0.32}, "shares_at_the_fermi_level_percent": {"Ni 3d": 47, "Cu 3d": 20, "the rest": 33}, "states_at_the_fermi_level_per_eV_per_atom_of_its_element": {"Ni 3d": 0.93, "Cu 3d": 0.13}}, "structure": {"cell": {"a": 8.308, "b": 2.51, "c": 4.335, "beta": 100.17}, "sites": [["Ni", "2a", 0, 0, 0], ["Cu", "2d", 0, 0.5, 0.5], ["Cu", "4i", 0.2516, 0, 0.7526]], "relaxed_in": "r²SCAN", "starting_structure": "a calculated one from the Alexandria database"}, "ground_state": {"method": "r²SCAN", "program": "our DFT code", "energy_above_hull_meV_per_atom": 26, "magnetic_order": "none"}, "notes_on_the_results": {"notes": ["Within 1.5 eV of the Fermi level the density of states, per eV and atom and averaged over about 0.1 eV, is highest (2.27) at −0.85 eV. Within 1.5 eV of the Fermi level it is lowest (0.27) at the upper end of that range."]}, "run_times": {"this_property": ["Our DFT code, r²SCAN single point with density of states (4 atoms, 1,800 k-points, 10,935-point k-mesh for the density of states): 26 s on 16 vCPUs (AMD EPYC)."]}}